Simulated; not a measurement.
{"step": "Mo(N(CH3)2)2(NH3)* → Mo(N(CH3)2)2(NH2)* + H*", "face": "β-Mo₂N(001)", "about": "Part of a network of reactions for the thermal atomic layer deposition of Mo2N on itself. The slab was cut from the crystal at rev-vdW-DF2's lattice (a = 4.244, c = 7.987 Å), and is 10.3 Å thick, with its lowest 67% of atoms held and Mo and N outermost. In rev-vdW-DF2 it had the lowest surface energy of 12 endings with the film's own formula, of 8 low-index faces that aren't polar, each in its smallest cell. In rev-vdW-DF2's tests of this slab with Cl, CO and an adatom, a finer k-mesh than the energies' moved an energy of adsorption by up to 0.03 eV (1.3%), a wider cell (where the site was the same) by 0.01 eV (0.4%), and more held layers by 0.01 eV (0.6%), where the percentages are of those energies' mean size. In rev-vdW-DF2 3.5% of the bulk crystal's phonon modes are imaginary, down to 125i cm⁻¹, so it may distort, though this slab didn't. By that functional's static energies this ending would take up more N wherever the film is stable, so a lone fragment here binds to a face that would probably be partly covered. Vibrations are taken on a rigid slab, so by the reduced mass the stretch of a bond to one of its N, other than H's, can be a quarter or more too low. The film is taken to be this form of the crystal, though it may grow in another, or be amorphous.", "method": "Plane-wave PAW DFT in our DFT code. rev-vdW-DF2 made the structures and vibrations, from starts that learned potentials proposed, and r²SCAN+rVV10, optB88-vdW and RPBE are single points on those structures. optB88-vdW is close kin to rev-vdW-DF2, so their agreement shows little, and RPBE has no dispersion, so it binds large fragments too weakly. A star marks what is adsorbed. Each fragment is alone in its cell on a clean face, where a film that grows is crowded and rough. Energies are electronic, with no zero-point energy unless they say so. The slab is Mo72N36, with its lowest 72 atoms held, in a cell of 1.08 nm² by 27.5 Å, with a dipole correction. Its k-mesh is 2×2 shifted for structures and 3×3 shifted for energies, which are extrapolated from a Gaussian smearing of 0.2 eV. Each energy had a search for lower electronic states. rev-vdW-DF2's also tested for a magnet, and the other methods have spin only where it found one. Wavenumbers are with the slab held still, so by the reduced mass the stretch of a bond to one of its atoms is too low, by up to about half where that atom is much the lighter. Reactants and products are each at their lowest found, and apart, from runs that aren't among those timed here. Atoms count as bonded within 1.22 times the sum of their covalent radii plus 0.1 Å, and hollows of different stacking aren't told apart.", "search": "The learned potential PET-MAD began 18 scans and 40 guesses with the bonds half made, and refined the lowest, which it also tried at 24 other places. Another learned potential climbed from 32 copies of the lowest tops. DFT tried 2 of the lowest paths, and a lower one may exist. Moves between sites and conformers are taken to be faster than the step. One calculator jumped between all these structures, which is the likely cause of any warning on its trajectory's energy.", "known_errors": ["Against 15 barriers of small molecules on Ru, Rh, Ir and NiAl, derived from measurements (three are those of functionals that match molecular beams, one of them RPBE), the mean absolute error was 0.41 eV (46% of the mean size) in rev-vdW-DF2, 0.50 (55%) in r²SCAN+rVV10, 0.35 (39%) in optB88-vdW and 0.16 (18%) in RPBE. On average rev-vdW-DF2 put the 7 from the gas 0.56 eV (77%) too low, the 5 splittings on the surface 0.29 eV (31%) too low and the 3 recombinations 0.28 eV (22%) too high. In rev-vdW-DF2, 29 differences between them of over 0.2 eV (0.87 on average) were 58% off, and 86% had the right sign. So rev-vdW-DF2 missed our pass mark (0.2 eV and 25%, with differences under 50% off and 85% right in sign). RPBE met it. Trends between faces are barely tested. No measured case had a halogen, a precursor or a large ligand, or was on Mo or a silicide.", "In all 26 whole reactions that were checked against tabulated enthalpies (of metal halides, carbonyls and RuO₄), all four methods put the way from the gaseous precursor to the film too far uphill, by a mean 1.6 to 1.9 eV a molecule (47% to 57% of the mean size). Their spread doesn't show this error, and how it's shared among the steps is unknown.", "A random 162 steps were searched again on PET-MAD alone, about three times as hard and from another seed. In rev-vdW-DF2 its top was over 0.1 eV lower (about 14% of a typical barrier) in 24, and that much higher in 11. Only 10 of the lower ones were converged saddles that lead to the products, and those were at most 0.5 eV lower.", "As a test of the program alone, VASP made r²SCAN+rVV10 single points on the same structures for 1099 steps of smaller fragments without spin. Its barriers differed from our DFT code's by a mean 0.004 eV (0.6% of their mean size), and by at most 0.03."], "outcome": "The top is a saddle that was converged on DFT's forces, with a negative curvature along its mode. DFT relaxations from its two sides gave the structures before and after it. Those could stop at 0.05 eV/Å, so either may be a shelf and no true minimum.", "top_above_the_reactants_eV": {"rev-vdW-DF2": 0.8, "r²SCAN+rVV10": 0.83, "optB88-vdW": 0.84, "RPBE": 0.86, "range": "0.06 eV, 7% of their mean size (0.04 eV without RPBE)"}, "reaction_energy_eV": {"rev-vdW-DF2": -0.21, "r²SCAN+rVV10": -0.09, "optB88-vdW": -0.17, "RPBE": -0.45, "range": "0.36 eV, 157% of their mean size (0.12 eV without RPBE)", "signs": "agree"}, "rates": {"about": "By transition-state theory, at kT/h over the highest in free energy of the top and the two sides, with no tunnelling, diffusion or count of equivalent paths. Where two fragments meet, a constant is per site, and is to be multiplied by both coverages. The adsorbate's atoms vibrate harmonically on a rigid slab, with imaginary modes and those under 50 cm⁻¹ raised to that, which understates the entropy of what is loosely bound.", "°C": [200, 300, 400], "forward": {"rev-vdW-DF2_zero_point_change_to_the_top_eV": -0.17, "rev-vdW-DF2_prefactor_over_the_top_at_300_°C_per_s": "1.3e+12", "log10_rate_constant_per_s": {"rev-vdW-DF2": [5.4, 6.6, 7.4], "r²SCAN+rVV10": [5.0, 6.3, 7.2], "optB88-vdW": [4.9, 6.2, 7.1], "RPBE": [4.7, 6.1, 7.0], "range": [0.7, 0.5, 0.4], "range_without_RPBE": [0.5, 0.4, 0.3]}}, "backward": {"rev-vdW-DF2_zero_point_change_to_the_top_eV": 0.04, "rev-vdW-DF2_prefactor_over_the_top_at_300_°C_per_s": "5.6e+11", "log10_rate_constant_per_s": {"rev-vdW-DF2": [0.6, 2.5, 3.9], "r²SCAN+rVV10": [1.5, 3.3, 4.5], "optB88-vdW": [0.5, 2.4, 3.8], "RPBE": [-2.6, -0.1, 1.7], "range": [4.1, 3.4, 2.8], "range_without_RPBE": [1.0, 0.9, 0.7]}}}, "in_rev-vdW-DF2": {"apart": {"Mo(N(CH3)2)2(NH3)*": "Mo to 4 Mo; N to 1 Mo (×2)", "Mo(N(CH3)2)2(NH2)*": "Mo to 4 Mo; N to 1 Mo (×2)", "H*": "H to 4 Mo"}, "along_the_path": {"before": {"eV_against_the_top_on_the_structures_mesh": -0.79, "parting_N20–H23_Å": 1.03, "bonded": "Mo to 4 Mo; N to 1 Mo (×2)"}, "top": {"eV_against_the_top_on_the_structures_mesh": 0.0, "parting_N20–H23_Å": 1.48, "bonded": "Mo to 4 Mo; N to 1 Mo (×2); H to 1 Mo"}, "after": {"eV_against_the_top_on_the_structures_mesh": -1.11, "parting_N20–H23_Å": 3.51, "bonded": "Mo to 4 Mo; N to 1 Mo (×2); H to 1 Mo"}}, "at_the_top": {"bonds_to_the_slab_Å": {"Mo1–Mo(s)": [2.36, 2.8, 2.8, 3.13], "N6–Mo(s)": [2.18], "N15–Mo(s)": [2.18], "H23–Mo(s)": [2.17]}, "own_bonds_Å": {"Mo1–N6": 2.16, "C2–N6": 1.47, "N6–C7": 1.47, "Mo1–N15": 2.16, "C11–N15": 1.47, "N15–C16": 1.47, "Mo1–N20": 2.11, "Mo1–H23": 1.84}, "bader_charge_e": -0.44, "bader_charges_e": {"Mo1": 0.95, "C2": 0.3, "N6": -1.08, "C7": 0.3, "C11": 0.3, "N15": -1.09, "C16": 0.3, "N20": -1.06}, "work_function_eV": {"clean": 4.15, "with_it": 3.35}, "d_band_centre_of_the_bonded_atoms_when_clean_eV": -0.3, "largest_move_of_a_slab_atom_Å": 0.25, "wavenumbers_cm-1": "1127i 84 96 101 109 158 171 180 199 201 221 226 252 268 271 287 297 311 317 326 358 449 459 468 503 512 575 663 893 903 909 1007 1012 1057 1062 1105 1109 1113 1118 1191 1194 1362 1364 1389 1391 1417 1418 1424 1427 1437 1438 1440 1443 1495 1541 2852 2853 2860 2884 2890 2891 2921 2933 2964 2973 2977 2983 3402 3492", "structure_Å": "Mo1 0.00 0.00 1.62; C2 0.52 -2.66 2.82; H3 0.48 -2.32 3.87; H4 0.99 -3.65 2.79; H5 -0.51 -2.76 2.45; N6 1.28 -1.70 2.00; C7 2.61 -1.57 2.59; H8 3.18 -0.76 2.12; H9 2.55 -1.37 3.68; H10 3.18 -2.52 2.48; C11 -2.70 0.48 2.79; H12 -3.71 0.91 2.70; H13 -2.75 -0.56 2.43; H14 -2.41 0.48 3.85; N15 -1.72 1.25 1.99; C16 -1.63 2.59 2.58; H17 -2.59 3.12 2.47; H18 -0.83 3.17 2.10; H19 -1.42 2.53 3.67; N20 0.82 0.83 3.39; H21 0.52 1.72 3.80; H22 1.70 0.55 3.80; H23 1.26 1.27 2.05; Mo(s) -1.76 -1.75 -0.29; Mo(s) 1.13 1.13 -0.11; Mo(s) -1.83 1.12 -0.18; Mo(s) 1.13 -1.83 -0.17"}}, "run_times": ["a search for a fragment's poses with the learned potential PET-MAD (131 atoms): 1,459 s on 16 vCPUs (AMD EPYC).", "a search for a step's saddles with the learned potential PET-MAD (131 atoms): 1,086 s on 16 vCPUs (AMD EPYC).", "rev-vdW-DF2 search for a saddle and its ends in our DFT code, with the learned potential PET-MAD choosing the steps (131 atoms): 2,045 s on 16 vCPUs (Intel Xeon).", "rev-vdW-DF2 relaxation of a slab in our DFT code (108 atoms): 56 s on 16 vCPUs (AMD EPYC).", "rev-vdW-DF2 single point on a slab in our DFT code, with a search for lower electronic states, 3 runs (108 to 131 atoms): 31 to 2,116 s each on 16 vCPUs (AMD EPYC, Intel Xeon).", "r²SCAN+rVV10 single point on a slab in our DFT code, with a search for lower electronic states, 2 runs (108 to 131 atoms): 227 to 614 s each on 16 vCPUs (AMD EPYC, Intel Xeon).", "optB88-vdW single point on a slab in our DFT code, with a search for lower electronic states, 2 runs (108 to 131 atoms): 95 to 102 s each on 16 vCPUs (AMD EPYC, Intel Xeon).", "RPBE single point on a slab in our DFT code, with a search for lower electronic states, 2 runs (108 to 131 atoms): 83 to 122 s each on 16 vCPUs (AMD EPYC, Intel Xeon).", "searches for saddles and their ends with a learned potential, and not DFT (131 atoms): 18 s on one shared H100.", "rev-vdW-DF2 force constants of an adsorbate by finite differences in our DFT code, 4 runs (131 atoms): 994 to 1,999 s each on 16 vCPUs (Intel Xeon)."]}